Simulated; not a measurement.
{"formula": "YPdAuSi2", "space_group": "I-4m2", "property": "optical response and colour of a metal", "method": {"name": "r²SCAN", "program": "dft", "known_error": "In our tests on 21 metals, its reflectance near 633 nm missed the measured one by 4 percentage points in the median, but by 19 to 28 in copper, TiN and AuAl₂, and in an earlier test by 38 in VN."}, "notes": ["The spectrum is that of independent particles, without local fields or spin–orbit coupling. The free electrons' damping isn't calculated, but taken as 0.1 eV. The transitions between bands are smeared by 0.1 eV, and their lifetimes, which would smooth peaks and dips, are left out.", "A reflectance is a flat surface's at normal incidence, and the colour is that of its mirror reflection in daylight. They and ε are means over polarisations. The film is free-standing and has that mean ε, and the sunlight is AM1.5G. The sphere is far smaller than the wavelength, and a value for a range is a mean over photon energy. The dip is the lowest clear local minimum from 390 to 750 nm, and its place is only rough.", "r²SCAN puts the filled d bands of Au too high, so any transitions from them begin too low, in a true metal by some tenths of an eV.", "The lowest plasmon is taken as the first energy at which ε₁ rises through zero with an ε₂ under 2, or under 5 if that zero is sharp. The strongest peak of energy loss can lie far higher. Over 8 eV ε₁ often grazes zero, so the plasmon can be many eV wide, and another zero could have counted. Its energy hasn't been tested against measurement."], "structure": {"cell": {"a": 4.162, "c": 10.147}, "sites": [["Y", "2a", 0, 0, 0], ["Pd", "2c", 0, 0.5, 0.25], ["Au", "2d", 0, 0.5, 0.75], ["Si", "4e", 0, 0, 0.3868]], "relaxed_in": "r²SCAN", "starting_structure": "a calculated one from the Open Quantum Materials Database"}, "values": {"unscreened_plasma_energy_of_free_electrons_eV": 5.46, "least_unscreened_plasma_energy_over_polarisations_eV": 4.98, "polarisation_of_plasmon_and_onset": "along c", "lowest_plasmon_eV": 15.13, "interband_onset_eV": null, "reflectance_percent": {"450 nm": 42, "550 nm": 46, "633 nm": 51, "650 nm": 51}, "permittivity_at_633_nm": {"ε1": -0.81, "ε2": 15}, "dip_in_reflectance": {"wavelength_nm": 480, "reflectance_percent": 41}, "interband_ε2": {"0.5 eV": 13, "0.75 eV": 23, "1 eV": 22, "1.25 eV": 18, "1.5 eV": 15, "2 eV": 15, "3 eV": 13, "5 eV": 8.1}, "plasmonic_quality_−ε1/ε2_at_633_nm": 0.05, "colour_CIELAB": {"L*": 74, "a*": 4, "b*": 5, "C*": 6}, "sunlight_absorbed_by_an_opaque_piece_percent": 44, "daylight_through_a_10_nm_film_percent": 34, "width_of_hyperbolic_range_eV": 0.0, "absorption_of_a_small_sphere_in_water_um2_per_um3": {"400 to 700 nm": 18, "700 to 1350 nm": 7.0}, "mean_interband_ε2_from_800_to_2500_nm": 20}, "ground_state": {"method": "r²SCAN", "program": "dft", "energy_above_hull_meV_per_atom": 0, "magnetic_order": "none"}, "notes_on_the_results": {"notes": ["The free electrons' plasma energy is 5.46 eV (5.0 across c and 6.3 along c). The plasmon is given for light polarised along c, where the crystal conducts best. That polarisation's ε₁ first rises through zero at 2.54 eV, but with an ε₂ of 8.8 that is too damped to count as a plasmon. The lowest zero that is sharp, or has little loss, is the plasmon at 15.13 eV.", "Up to 8 eV, the mean ε₂ of the transitions between bands has a local peak of 29 at 0.9 eV. For light polarised along c, the ε₂ of the transitions between bands is already over 1 at 0.3 eV, the lowest energy that is looked at, so no onset is given. A clear window, in which it stays under 1 just above the plasmon, is looked for only where the plasmon lies under 5 eV.", "The absorption of a small sphere of it in water has no strong, clear peak between 0.5 and 5 eV, but rises to 54 μm² per μm³ by 5 eV. The sphere's plasmon needs ε₁ near −3.5 and a small ε₂.", "From 3.30 eV to 4.03 eV, ε₁ is negative for one polarisation and positive for another, and that is the widest of several such stretches. But to count as hyperbolic it has to be larger in size than ε₂ in both, and no such range is 0.05 eV wide. Within that stretch it comes nearest at 3.66 eV, where ε is −1.9 + 9.9i across c and 1.6 + 8.7i along c."]}, "run_times": {"this_property": ["r²SCAN single point with independent-particle optics (5 atoms, 864 k-points, 66 bands, k·p interpolation between the k-points): 58 s on 4 vCPUs (AMD EPYC)."]}}